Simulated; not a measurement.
{"material": "amorphous B₀.₆Ta₀.₄O₁.₉ on 4H-SiC", "family": "amorphous insulators on GaN and silicon carbide", "design": {"channel": "4H-SiC", "host": "B", "guest": "Ta", "share": 0.4, "nitrogen": 0}, "what": "one periodic stack of amorphous B₀.₆Ta₀.₄O₁.₉ and 4H-SiC(0001), with two interfaces", "formula": "Ta15B23C120H24O84Si120", "method": "Quenched from the melt with the learned potential PET-MAD, and partly relaxed in r²SCAN with the channel's inner planes held. The barriers use this stack's line-up, HSE06 edges for the channel, and dielectric-dependent PBE0 edges for the vibrating glass. The channel is two mirrored halves, whose backs are capped with hydrogen and face each other across a gap.", "check_against_measurements": {"summary": "Barriers for holes were compared with 18 photoemission values from three groups, mostly of simple oxides on GaN. A change of insulator within one group's values was 0.63 eV off, against 1.03 eV for predicting no change, but among the metal oxides alone it was hardly better than predicting no change. Barriers for electrons failed the same check (1.6 eV off, no better than no change), and oxynitrides, the interface's own dipole and the other properties are unchecked.", "properties": {"barrier for holes": {"bar": "missed, with an error in a change of 0.63 eV, where 0.5 was allowed and predicting no change gives 1.03", "least_change_taken_as_resolved": "0.65 eV"}}, "failed": {"barrier for electrons": "an error in a change of 1.63 eV, against a bar of 0.50 and 1.60 for predicting no change"}}, "caveats": ["The hybrid's gaps of these glasses can miss those of real films by about 2 eV either way. Silica's is 9.9 eV against a measured 8.9 (Afanas'ev and Stesmans, 2000), and MgO's barriers on GaN are 2.3 eV for holes and 0.1 for electrons, against a measured 1.2 and 2.8 (Supardan and colleagues, 2019)."], "caution": "Some of these results are doubtful; see the notes after them.", "quench_ps": 13.8, "barriers_ev": {"electrons": 1.499, "holes": 2.137}, "r2scan_gap_at_one_k_point_ev": 2.655, "largest_force_left_ev_angstrom": 0.136, "structure_from_learned_potential": {"lattice_angstrom": [[9.228, 5.328, 0.0], [-9.228, 5.328, 0.0], [0.0, 0.0, 47.875]], "sites_fractional": [["Si", 0.0026, 0.5025, 0.5704], ["Si", 0.1653, 0.8311, 0.5702], ["Si", 0.9959, 0.9958, 0.5742], ["Si", 0.1654, 0.3343, 0.572], ["Si", 0.3325, 0.6649, 0.5722], ["Si", 0.3329, 0.1641, 0.5739], ["Si", 0.4953, 0.4969, 0.5725], ["Si", 0.6649, 0.8403, 0.5736], ["Si", 0.4948, 0.001, 0.574], ["Si", 0.6686, 0.3369, 0.5713], ["Si", 0.8377, 0.6698, 0.5741], ["Si", 0.8357, 0.1684, 0.5704], ["C", 0.1688, 0.6668, 0.558], ["C", 0.3314, 1.0, 0.5589], ["C", 0.1648, 0.1655, 0.5611], ["C", 0.332, 0.4994, 0.5588], ["C", 0.4975, 0.8344, 0.5601], ["C", 0.4985, 0.3326, 0.5596], ["C", 0.6661, 0.6686, 0.562], ["C", 0.8331, 0.9996, 0.5593], ["C", 0.6653, 0.1661, 0.5599], ["C", 0.8354, 0.5038, 0.559], ["C", 0.9995, 0.8341, 0.559], ["C", 0.0011, 0.3351, 0.5579], ["Si", 0.1673, 0.6667, 0.5192], ["Si", 0.3332, 0.0003, 0.5198], ["Si", 0.1662, 0.166, 0.5207], ["Si", 0.333, 0.4999, 0.5196], ["Si", 0.4994, 0.8337, 0.5203], ["Si", 0.4992, 0.3329, 0.52], ["Si", 0.6667, 0.6673, 0.5209], ["Si", 0.8333, 0.9994, 0.5199], ["Si", 0.6659, 0.1661, 0.52], ["Si", 0.8338, 0.5012, 0.5197], ["Si", 0.9997, 0.8336, 0.5199], ["Si", 0.0005, 0.3337, 0.5191], ["C", 0.1667, 0.5, 0.5068], ["C", 0.3333, 0.8333, 0.5068], ["C", 0.1667, 1.0, 0.5068], ["C", 0.3333, 0.3333, 0.5068], ["C", 0.5, 0.6667, 0.5068], ["C", 0.5, 0.1667, 0.5068], ["C", 0.6667, 0.5, 0.5068], ["C", 0.8333, 0.8333, 0.5068], ["C", 0.6667, 1.0, 0.5068], ["C", 0.8333, 0.3333, 0.5068], ["C", 0.0, 0.6667, 0.5068], ["C", 0.0, 0.1667, 0.5068], ["Si", 0.1667, 0.5, 0.4672], ["Si", 0.3333, 0.8333, 0.4672], ["Si", 0.1667, 1.0, 0.4672], ["Si", 0.3333, 0.3333, 0.4672], ["Si", 0.5, 0.6667, 0.4672], ["Si", 0.5, 0.1667, 0.4672], ["Si", 0.6667, 0.5, 0.4672], ["Si", 0.8333, 0.8333, 0.4672], ["Si", 0.6667, 1.0, 0.4672], ["Si", 0.8333, 0.3333, 0.4672], ["Si", 0.0, 0.6667, 0.4672], ["Si", 0.0, 0.1667, 0.4672], ["C", 0.1667, 0.6667, 0.4541], ["C", 0.3333, 0.0, 0.4541], ["C", 0.1667, 0.1667, 0.4541], ["C", 0.3333, 0.5, 0.4541], ["C", 0.5, 0.8333, 0.4541], ["C", 0.5, 0.3333, 0.4541], ["C", 0.6667, 0.6667, 0.4541], ["C", 0.8333, 0.0, 0.4541], ["C", 0.6667, 0.1667, 0.4541], ["C", 0.8333, 0.5, 0.4541], ["C", 0.0, 0.8333, 0.4541], ["C", 0.0, 0.3333, 0.4541], ["Si", 0.1667, 0.6667, 0.4146], ["Si", 0.3333, 0.0, 0.4146], ["Si", 0.1667, 0.1667, 0.4146], ["Si", 0.3333, 0.5, 0.4146], ["Si", 0.5, 0.8333, 0.4146], ["Si", 0.5, 0.3333, 0.4146], ["Si", 0.6667, 0.6667, 0.4146], ["Si", 0.8333, 0.0, 0.4146], ["Si", 0.6667, 0.1667, 0.4146], ["Si", 0.8333, 0.5, 0.4146], ["Si", 0.0, 0.8333, 0.4146], ["Si", 0.0, 0.3333, 0.4146], ["C", 1.0, 0.5, 0.4016], ["C", 0.1667, 0.8333, 0.4016], ["C", 0.0, 0.0, 0.4016], ["C", 0.1667, 0.3333, 0.4016], ["C", 0.3333, 0.6667, 0.4016], ["C", 0.3333, 0.1667, 0.4016], ["C", 0.5, 0.5, 0.4016], ["C", 0.6667, 0.8333, 0.4016], ["C", 0.5, 1.0, 0.4016], ["C", 0.6667, 0.3333, 0.4016], ["C", 0.8333, 0.6667, 0.4016], ["C", 0.8333, 0.1667, 0.4016], ["Si", 1.0, 0.5, 0.362], ["Si", 0.1667, 0.8333, 0.362], ["Si", 0.0, 0.0, 0.362], ["Si", 0.1667, 0.3333, 0.362], ["Si", 0.3333, 0.6667, 0.362], ["Si", 0.3333, 0.1667, 0.362], ["Si", 0.5, 0.5, 0.362], ["Si", 0.6667, 0.8333, 0.362], ["Si", 0.5, 1.0, 0.362], ["Si", 0.6667, 0.3333, 0.362], ["Si", 0.8333, 0.6667, 0.362], ["Si", 0.8333, 0.1667, 0.362], ["C", 0.1667, 0.6667, 0.3489], ["C", 0.3333, 0.0, 0.3489], ["C", 0.1667, 0.1667, 0.3489], ["C", 0.3333, 0.5, 0.3489], ["C", 0.5, 0.8333, 0.3489], ["C", 0.5, 0.3333, 0.3489], ["C", 0.6667, 0.6667, 0.3489], ["C", 0.8333, 0.0, 0.3489], ["C", 0.6667, 0.1667, 0.3489], ["C", 0.8333, 0.5, 0.3489], ["C", 0.0, 0.8333, 0.3489], ["C", 0.0, 0.3333, 0.3489], ["H", 0.1667, 0.6667, 0.3265], ["H", 0.3333, 0.0, 0.3265], ["H", 0.1667, 0.1667, 0.3265], ["H", 0.3333, 0.5, 0.3265], ["H", 0.5, 0.8333, 0.3265], ["H", 0.5, 0.3333, 0.3265], ["H", 0.6667, 0.6667, 0.3265], ["H", 0.8333, 0.0, 0.3265], ["H", 0.6667, 0.1667, 0.3265], ["H", 0.8333, 0.5, 0.3265], ["H", 0.0, 0.8333, 0.3265], ["H", 0.0, 0.3333, 0.3265], ["Si", 0.0021, 0.5032, 0.0006], ["Si", 0.1655, 0.8373, 0.0019], ["Si", 0.9932, 0.0038, 0.0012], ["Si", 0.1656, 0.3418, 0.9976], ["Si", 0.3318, 0.6695, 0.0001], ["Si", 0.3265, 0.161, 0.9988], ["Si", 0.4969, 0.5053, 0.9987], ["Si", 0.6637, 0.832, 0.0015], ["Si", 0.4982, 0.9989, 0.9995], ["Si", 0.6695, 0.3428, 0.9992], ["Si", 0.8346, 0.6682, 0.0015], ["Si", 0.8338, 0.1642, 0.9995], ["C", 0.1664, 0.6706, 0.0136], ["C", 0.3338, 0.0016, 0.0136], ["C", 0.1647, 0.1713, 0.0117], ["C", 0.331, 0.5021, 0.013], ["C", 0.4979, 0.8342, 0.0137], ["C", 0.4957, 0.3332, 0.0106], ["C", 0.6662, 0.6654, 0.0135], ["C", 0.8286, 0.9998, 0.0147], ["C", 0.6671, 0.1705, 0.0108], ["C", 0.8353, 0.5027, 0.0141], ["C", 0.9981, 0.8377, 0.0135], ["C", 0.9981, 0.3336, 0.0126], ["Si", 0.1669, 0.6673, 0.0529], ["Si", 0.3338, 0.0004, 0.0528], ["Si", 0.1667, 0.1684, 0.0519], ["Si", 0.3328, 0.5, 0.0523], ["Si", 0.4993, 0.8334, 0.0528], ["Si", 0.4988, 0.3332, 0.0516], ["Si", 0.6663, 0.666, 0.0528], ["Si", 0.8325, 0.0001, 0.0533], ["Si", 0.667, 0.1675, 0.0518], ["Si", 0.8337, 0.5001, 0.053], ["Si", 0.9993, 0.8341, 0.053], ["Si", 0.9999, 0.3331, 0.0522], ["C", 0.1667, 0.5, 0.0656], ["C", 0.3333, 0.8333, 0.0656], ["C", 0.1667, 1.0, 0.0656], ["C", 0.3333, 0.3333, 0.0656], ["C", 0.5, 0.6667, 0.0656], ["C", 0.5, 0.1667, 0.0656], ["C", 0.6667, 0.5, 0.0656], ["C", 0.8333, 0.8333, 0.0656], ["C", 0.6667, 1.0, 0.0656], ["C", 0.8333, 0.3333, 0.0656], ["C", 0.0, 0.6667, 0.0656], ["C", 0.0, 0.1667, 0.0656], ["Si", 0.1667, 0.5, 0.1052], ["Si", 0.3333, 0.8333, 0.1052], ["Si", 0.1667, 1.0, 0.1052], ["Si", 0.3333, 0.3333, 0.1052], ["Si", 0.5, 0.6667, 0.1052], ["Si", 0.5, 0.1667, 0.1052], ["Si", 0.6667, 0.5, 0.1052], ["Si", 0.8333, 0.8333, 0.1052], ["Si", 0.6667, 1.0, 0.1052], ["Si", 0.8333, 0.3333, 0.1052], ["Si", 0.0, 0.6667, 0.1052], ["Si", 0.0, 0.1667, 0.1052], ["C", 0.1667, 0.6667, 0.1184], ["C", 0.3333, 0.0, 0.1184], ["C", 0.1667, 0.1667, 0.1184], ["C", 0.3333, 0.5, 0.1184], ["C", 0.5, 0.8333, 0.1184], ["C", 0.5, 0.3333, 0.1184], ["C", 0.6667, 0.6667, 0.1184], ["C", 0.8333, 0.0, 0.1184], ["C", 0.6667, 0.1667, 0.1184], ["C", 0.8333, 0.5, 0.1184], ["C", 0.0, 0.8333, 0.1184], ["C", 0.0, 0.3333, 0.1184], ["Si", 0.1667, 0.6667, 0.1578], ["Si", 0.3333, 0.0, 0.1578], ["Si", 0.1667, 0.1667, 0.1578], ["Si", 0.3333, 0.5, 0.1578], ["Si", 0.5, 0.8333, 0.1578], ["Si", 0.5, 0.3333, 0.1578], ["Si", 0.6667, 0.6667, 0.1578], ["Si", 0.8333, 0.0, 0.1578], ["Si", 0.6667, 0.1667, 0.1578], ["Si", 0.8333, 0.5, 0.1578], ["Si", 0.0, 0.8333, 0.1578], ["Si", 0.0, 0.3333, 0.1578], ["C", 1.0, 0.5, 0.1708], ["C", 0.1667, 0.8333, 0.1708], ["C", 0.0, 0.0, 0.1708], ["C", 0.1667, 0.3333, 0.1708], ["C", 0.3333, 0.6667, 0.1708], ["C", 0.3333, 0.1667, 0.1708], ["C", 0.5, 0.5, 0.1708], ["C", 0.6667, 0.8333, 0.1708], ["C", 0.5, 1.0, 0.1708], ["C", 0.6667, 0.3333, 0.1708], ["C", 0.8333, 0.6667, 0.1708], ["C", 0.8333, 0.1667, 0.1708], ["Si", 1.0, 0.5, 0.2104], ["Si", 0.1667, 0.8333, 0.2104], ["Si", 0.0, 0.0, 0.2104], ["Si", 0.1667, 0.3333, 0.2104], ["Si", 0.3333, 0.6667, 0.2104], ["Si", 0.3333, 0.1667, 0.2104], ["Si", 0.5, 0.5, 0.2104], ["Si", 0.6667, 0.8333, 0.2104], ["Si", 0.5, 1.0, 0.2104], ["Si", 0.6667, 0.3333, 0.2104], ["Si", 0.8333, 0.6667, 0.2104], ["Si", 0.8333, 0.1667, 0.2104], ["C", 0.1667, 0.6667, 0.2235], ["C", 0.3333, 0.0, 0.2235], ["C", 0.1667, 0.1667, 0.2235], ["C", 0.3333, 0.5, 0.2235], ["C", 0.5, 0.8333, 0.2235], ["C", 0.5, 0.3333, 0.2235], ["C", 0.6667, 0.6667, 0.2235], ["C", 0.8333, 0.0, 0.2235], ["C", 0.6667, 0.1667, 0.2235], ["C", 0.8333, 0.5, 0.2235], ["C", 0.0, 0.8333, 0.2235], ["C", 0.0, 0.3333, 0.2235], ["H", 0.1667, 0.6667, 0.2459], ["H", 0.3333, 0.0, 0.2459], ["H", 0.1667, 0.1667, 0.2459], ["H", 0.3333, 0.5, 0.2459], ["H", 0.5, 0.8333, 0.2459], ["H", 0.5, 0.3333, 0.2459], ["H", 0.6667, 0.6667, 0.2459], ["H", 0.8333, 0.0, 0.2459], ["H", 0.6667, 0.1667, 0.2459], ["H", 0.8333, 0.5, 0.2459], ["H", 0.0, 0.8333, 0.2459], ["H", 0.0, 0.3333, 0.2459], ["O", 0.3656, 0.2721, 0.7006], ["O", 0.1621, 0.3476, 0.6068], ["O", 0.6929, 0.385, 0.9657], ["O", 0.4584, 0.1397, 0.8182], ["O", 0.5275, 0.8686, 0.9273], ["O", 0.1151, 0.1692, 0.6933], ["B", 0.6827, 0.3057, 0.6302], ["O", 0.8705, 0.0173, 0.9253], ["O", 0.0207, 0.5166, 0.9669], ["O", 0.8451, 0.6545, 0.9666], ["B", 0.9833, 0.3077, 0.8239], ["O", 0.6397, 0.4732, 0.8841], ["Ta", 0.7373, 0.0012, 0.8453], ["O", 0.4492, 0.1363, 0.7716], ["O", 0.8171, 0.4177, 0.6916], ["B", 0.737, 0.5553, 0.746], ["B", 0.6941, 0.8933, 0.6341], ["O", 0.8631, 0.1862, 0.6042], ["B", 0.0286, 0.4755, 0.8819], ["Ta", 0.2812, 0.328, 0.8341], ["Ta", 0.7277, 0.6718, 0.8789], ["O", 0.4982, 0.6246, 0.6541], ["O", 0.5689, 0.6893, 0.8662], ["O", 0.4627, 0.4814, 0.6065], ["O", 0.3464, 0.55, 0.8272], ["O", 0.022, 0.5065, 0.6047], ["O", 0.2536, 0.1403, 0.8382], ["O", 0.7363, 0.9002, 0.8171], ["O", 0.4275, 0.3756, 0.8045], ["B", 0.2547, 0.2564, 0.6844], ["O", 0.6654, 0.2649, 0.8853], ["O", 0.1578, 0.8558, 0.9677], ["O", 0.3372, 0.153, 0.6077], ["O", 0.6561, 0.6878, 0.9175], ["O", 0.711, 0.1562, 0.6873], ["O", 0.3539, 0.7818, 0.8658], ["Ta", 0.1565, 0.5153, 0.9382], ["B", 0.9974, 0.7041, 0.7469], ["B", 0.59, 0.3305, 0.8767], ["O", 0.5619, 0.2248, 0.6446], ["O", 0.2961, 0.1215, 0.965], ["O", 0.0117, 0.6635, 0.6521], ["B", 0.4414, 0.2016, 0.6946], ["O", 0.4869, 0.9881, 0.9659], ["Ta", 0.5547, 0.3243, 0.7911], ["O", 0.3279, 0.6652, 0.966], ["O", 0.3172, 0.3986, 0.8702], ["O", 0.6905, 0.5739, 0.6641], ["B", 0.7852, 0.5128, 0.9528], ["B", 0.9903, 0.1434, 0.6809], ["O", 0.0516, 0.7121, 0.8102], ["B", 0.3873, 0.0527, 0.7951], ["O", 0.8163, 0.3397, 0.6413], ["Ta", 0.1776, 0.687, 0.6328], ["O", 0.8601, 0.1977, 0.8355], ["O", 0.2767, 0.9174, 0.799], ["B", 0.5321, 0.9861, 0.939], ["O", 0.6228, 0.4418, 0.7591], ["B", 0.4146, 0.9225, 0.8581], ["O", 0.5772, 0.1114, 0.9242], ["O", 0.6807, 0.3571, 0.6046], ["B", 0.7479, 0.0635, 0.6761], ["Ta", 0.908, 0.5513, 0.8302], ["O", 0.5777, 0.2611, 0.7053], ["B", 0.206, 0.9903, 0.9527], ["Ta", 0.8574, 0.6174, 0.6899], ["Ta", 0.3559, 0.6023, 0.8633], ["O", 0.1183, 0.7888, 0.7623], ["B", 0.7023, 0.2773, 0.6939], ["O", 0.2877, 0.3328, 0.6591], ["O", 0.659, 0.8778, 0.6068], ["O", 0.9884, 0.433, 0.817], ["O", 0.4771, 0.2684, 0.8593], ["O", 0.8428, 0.1396, 0.9654], ["O", 0.1593, 0.8084, 0.6044], ["O", 0.555, 0.9858, 0.848], ["O", 0.1605, 0.3679, 0.9635], ["O", 0.6561, 0.8241, 0.9681], ["O", 0.149, 0.5089, 0.8679], ["B", 0.3798, 0.1291, 0.8462], ["O", 0.3771, 0.0823, 0.6779], ["O", 0.8548, 0.0459, 0.6896], ["O", 0.9957, 0.2212, 0.6574], ["O", 0.0197, 0.419, 0.909], ["O", 0.3267, 0.8453, 0.6493], ["O", 0.7264, 0.5925, 0.7192], ["O", 0.1685, 0.5093, 0.6485], ["O", 0.3466, 0.0, 0.8604], ["O", 0.929, 0.814, 0.6753], ["O", 0.859, 0.6833, 0.6078], ["O", 0.9252, 0.7619, 0.897], ["Ta", 0.3749, 0.0493, 0.638], ["O", 0.9297, 0.5022, 0.8682], ["B", 0.8915, 0.0547, 0.9526], ["O", 0.8412, 0.5337, 0.9276], ["Ta", 0.9785, 0.3327, 0.6296], ["O", 0.9716, 0.0059, 0.9672], ["O", 0.7406, 0.7989, 0.6443], ["O", 0.817, 0.6568, 0.8452], ["O", 0.0043, 0.6916, 0.7186], ["O", 0.7592, 0.1131, 0.894], ["B", 0.1463, 0.8052, 0.7903], ["B", 0.6658, 0.1631, 0.9016], ["B", 0.8093, 0.0201, 0.9009], ["O", 0.0988, 0.2845, 0.8209], ["O", 0.1417, 0.6872, 0.9224], ["O", 0.727, 0.4146, 0.8123], ["O", 0.4979, 0.532, 0.9653], ["O", 0.9766, 0.9719, 0.6081], ["O", 0.3223, 0.6497, 0.607], ["B", 0.643, 0.6608, 0.6548], ["O", 0.1414, 0.9589, 0.9279], ["O", 0.3362, 0.575, 0.9177], ["Ta", 0.3363, 0.4843, 0.634], ["O", 0.8653, 0.6273, 0.7603], ["Ta", 0.9746, 0.8335, 0.6367], ["Ta", 0.5187, 0.6893, 0.9398], ["Ta", 0.0073, 0.7417, 0.9289], ["O", 0.6851, 0.9903, 0.6514], ["O", 0.1644, 0.973, 0.644], ["O", 0.4781, 0.0067, 0.6075], ["O", 0.8071, 0.9361, 0.8785]]}, "structure_after_r2scan": {"lattice_angstrom": [[9.228, 5.328, 0.0], [-9.228, 5.328, 0.0], [0.0, 0.0, 47.875]], "sites_fractional": [["Si", 0.003, 0.5012, 0.5705], ["Si", 0.1658, 0.8297, 0.5701], ["Si", 0.9962, 0.9941, 0.5742], ["Si", 0.166, 0.333, 0.5719], ["Si", 0.3336, 0.6642, 0.5721], ["Si", 0.3334, 0.1631, 0.5738], ["Si", 0.496, 0.4959, 0.5723], ["Si", 0.6656, 0.8388, 0.5735], ["Si", 0.4957, 1.0, 0.5737], ["Si", 0.6688, 0.3357, 0.5714], ["Si", 0.8378, 0.6681, 0.574], ["Si", 0.8363, 0.1671, 0.5705], ["C", 0.1693, 0.6656, 0.558], ["C", 0.3317, 0.9988, 0.5589], ["C", 0.1652, 0.1642, 0.5612], ["C", 0.3326, 0.4986, 0.5587], ["C", 0.4984, 0.8336, 0.5601], ["C", 0.4991, 0.3317, 0.5595], ["C", 0.6666, 0.6676, 0.562], ["C", 0.8336, 0.9986, 0.5594], ["C", 0.6663, 0.1656, 0.56], ["C", 0.8355, 0.5022, 0.5591], ["C", 0.0001, 0.8327, 0.559], ["C", 0.0015, 0.334, 0.558], ["Si", 0.1674, 0.6664, 0.5192], ["Si", 0.3331, 0.0, 0.5198], ["Si", 0.1662, 0.1656, 0.5207], ["Si", 0.333, 0.4997, 0.5196], ["Si", 0.4994, 0.8335, 0.5203], ["Si", 0.4993, 0.3327, 0.52], ["Si", 0.6668, 0.667, 0.5208], ["Si", 0.8334, 0.9993, 0.52], ["Si", 0.6661, 0.1659, 0.5201], ["Si", 0.834, 0.501, 0.5198], ["Si", 0.9998, 0.8334, 0.5199], ["Si", 0.0005, 0.3336, 0.5192], ["C", 0.1667, 0.5, 0.5068], ["C", 0.3333, 0.8333, 0.5068], ["C", 0.1667, 1.0, 0.5068], ["C", 0.3333, 0.3333, 0.5068], ["C", 0.5, 0.6667, 0.5068], ["C", 0.5, 0.1667, 0.5068], ["C", 0.6667, 0.5, 0.5068], ["C", 0.8333, 0.8333, 0.5068], ["C", 0.6667, 1.0, 0.5068], ["C", 0.8333, 0.3333, 0.5068], ["C", 0.0, 0.6667, 0.5068], ["C", 0.0, 0.1667, 0.5068], ["Si", 0.1667, 0.5, 0.4672], ["Si", 0.3333, 0.8333, 0.4672], ["Si", 0.1667, 1.0, 0.4672], ["Si", 0.3333, 0.3333, 0.4672], ["Si", 0.5, 0.6667, 0.4672], ["Si", 0.5, 0.1667, 0.4672], ["Si", 0.6667, 0.5, 0.4672], ["Si", 0.8333, 0.8333, 0.4672], ["Si", 0.6667, 1.0, 0.4672], ["Si", 0.8333, 0.3333, 0.4672], ["Si", 0.0, 0.6667, 0.4672], ["Si", 0.0, 0.1667, 0.4672], ["C", 0.1667, 0.6667, 0.4541], ["C", 0.3333, 0.0, 0.4541], ["C", 0.1667, 0.1667, 0.4541], ["C", 0.3333, 0.5, 0.4541], ["C", 0.5, 0.8333, 0.4541], ["C", 0.5, 0.3333, 0.4541], ["C", 0.6667, 0.6667, 0.4541], ["C", 0.8333, 0.0, 0.4541], ["C", 0.6667, 0.1667, 0.4541], ["C", 0.8333, 0.5, 0.4541], ["C", 0.0, 0.8333, 0.4541], ["C", 0.0, 0.3333, 0.4541], ["Si", 0.1667, 0.6667, 0.4146], ["Si", 0.3333, 0.0, 0.4146], ["Si", 0.1667, 0.1667, 0.4146], ["Si", 0.3333, 0.5, 0.4146], ["Si", 0.5, 0.8333, 0.4146], ["Si", 0.5, 0.3333, 0.4146], ["Si", 0.6667, 0.6667, 0.4146], ["Si", 0.8333, 0.0, 0.4146], ["Si", 0.6667, 0.1667, 0.4146], ["Si", 0.8333, 0.5, 0.4146], ["Si", 0.0, 0.8333, 0.4146], ["Si", 0.0, 0.3333, 0.4146], ["C", 1.0, 0.5, 0.4016], ["C", 0.1667, 0.8333, 0.4016], ["C", 0.0, 0.0, 0.4016], ["C", 0.1667, 0.3333, 0.4016], ["C", 0.3333, 0.6667, 0.4016], ["C", 0.3333, 0.1667, 0.4016], ["C", 0.5, 0.5, 0.4016], ["C", 0.6667, 0.8333, 0.4016], ["C", 0.5, 1.0, 0.4016], ["C", 0.6667, 0.3333, 0.4016], ["C", 0.8333, 0.6667, 0.4016], ["C", 0.8333, 0.1667, 0.4016], ["Si", 1.0, 0.5, 0.362], ["Si", 0.1667, 0.8333, 0.362], ["Si", 0.0, 0.0, 0.362], ["Si", 0.1667, 0.3333, 0.362], ["Si", 0.3333, 0.6667, 0.362], ["Si", 0.3333, 0.1667, 0.362], ["Si", 0.5, 0.5, 0.362], ["Si", 0.6667, 0.8333, 0.362], ["Si", 0.5, 1.0, 0.362], ["Si", 0.6667, 0.3333, 0.362], ["Si", 0.8333, 0.6667, 0.362], ["Si", 0.8333, 0.1667, 0.362], ["C", 0.1667, 0.6667, 0.3489], ["C", 0.3333, 0.0, 0.3489], ["C", 0.1667, 0.1667, 0.3489], ["C", 0.3333, 0.5, 0.3489], ["C", 0.5, 0.8333, 0.3489], ["C", 0.5, 0.3333, 0.3489], ["C", 0.6667, 0.6667, 0.3489], ["C", 0.8333, 0.0, 0.3489], ["C", 0.6667, 0.1667, 0.3489], ["C", 0.8333, 0.5, 0.3489], ["C", 0.0, 0.8333, 0.3489], ["C", 0.0, 0.3333, 0.3489], ["H", 0.1667, 0.6667, 0.3265], ["H", 0.3333, 0.0, 0.3265], ["H", 0.1667, 0.1667, 0.3265], ["H", 0.3333, 0.5, 0.3265], ["H", 0.5, 0.8333, 0.3265], ["H", 0.5, 0.3333, 0.3265], ["H", 0.6667, 0.6667, 0.3265], ["H", 0.8333, 0.0, 0.3265], ["H", 0.6667, 0.1667, 0.3265], ["H", 0.8333, 0.5, 0.3265], ["H", 0.0, 0.8333, 0.3265], ["H", 0.0, 0.3333, 0.3265], ["Si", 0.0035, 0.5014, 0.0005], ["Si", 0.1665, 0.8351, 0.002], ["Si", 0.9943, 0.0017, 0.0011], ["Si", 0.1667, 0.3384, 0.9984], ["Si", 0.3334, 0.6675, 0.0002], ["Si", 0.3271, 0.1587, 0.9988], ["Si", 0.4984, 0.5028, 0.9991], ["Si", 0.6654, 0.8303, 0.0015], ["Si", 0.4995, 0.9972, 0.9993], ["Si", 0.6703, 0.3406, 0.9992], ["Si", 0.8353, 0.6661, 0.0015], ["Si", 0.8346, 0.1625, 0.9994], ["C", 0.1677, 0.6689, 0.0135], ["C", 0.335, 0.9997, 0.0135], ["C", 0.1658, 0.169, 0.0118], ["C", 0.3324, 0.5003, 0.0132], ["C", 0.4995, 0.8329, 0.0135], ["C", 0.4965, 0.3311, 0.0106], ["C", 0.6675, 0.6639, 0.0136], ["C", 0.8296, 0.9981, 0.0146], ["C", 0.6678, 0.1687, 0.0107], ["C", 0.8365, 0.5009, 0.014], ["C", 0.999, 0.8358, 0.0134], ["C", 0.9988, 0.3319, 0.0126], ["Si", 0.1671, 0.6671, 0.0528], ["Si", 0.3341, 0.0, 0.0527], ["Si", 0.1668, 0.1679, 0.052], ["Si", 0.333, 0.4997, 0.0523], ["Si", 0.4995, 0.8331, 0.0526], ["Si", 0.4988, 0.3326, 0.0516], ["Si", 0.6666, 0.6658, 0.0527], ["Si", 0.8325, 0.9997, 0.0531], ["Si", 0.6672, 0.1672, 0.0517], ["Si", 0.8339, 0.4998, 0.0529], ["Si", 0.9993, 0.8337, 0.0529], ["Si", 0.9997, 0.3327, 0.0522], ["C", 0.1667, 0.5, 0.0656], ["C", 0.3333, 0.8333, 0.0656], ["C", 0.1667, 1.0, 0.0656], ["C", 0.3333, 0.3333, 0.0656], ["C", 0.5, 0.6667, 0.0656], ["C", 0.5, 0.1667, 0.0656], ["C", 0.6667, 0.5, 0.0656], ["C", 0.8333, 0.8333, 0.0656], ["C", 0.6667, 1.0, 0.0656], ["C", 0.8333, 0.3333, 0.0656], ["C", 0.0, 0.6667, 0.0656], ["C", 0.0, 0.1667, 0.0656], ["Si", 0.1667, 0.5, 0.1052], ["Si", 0.3333, 0.8333, 0.1052], ["Si", 0.1667, 1.0, 0.1052], ["Si", 0.3333, 0.3333, 0.1052], ["Si", 0.5, 0.6667, 0.1052], ["Si", 0.5, 0.1667, 0.1052], ["Si", 0.6667, 0.5, 0.1052], ["Si", 0.8333, 0.8333, 0.1052], ["Si", 0.6667, 1.0, 0.1052], ["Si", 0.8333, 0.3333, 0.1052], ["Si", 0.0, 0.6667, 0.1052], ["Si", 0.0, 0.1667, 0.1052], ["C", 0.1667, 0.6667, 0.1184], ["C", 0.3333, 0.0, 0.1184], ["C", 0.1667, 0.1667, 0.1184], ["C", 0.3333, 0.5, 0.1184], ["C", 0.5, 0.8333, 0.1184], ["C", 0.5, 0.3333, 0.1184], ["C", 0.6667, 0.6667, 0.1184], ["C", 0.8333, 0.0, 0.1184], ["C", 0.6667, 0.1667, 0.1184], ["C", 0.8333, 0.5, 0.1184], ["C", 0.0, 0.8333, 0.1184], ["C", 0.0, 0.3333, 0.1184], ["Si", 0.1667, 0.6667, 0.1578], ["Si", 0.3333, 0.0, 0.1578], ["Si", 0.1667, 0.1667, 0.1578], ["Si", 0.3333, 0.5, 0.1578], ["Si", 0.5, 0.8333, 0.1578], ["Si", 0.5, 0.3333, 0.1578], ["Si", 0.6667, 0.6667, 0.1578], ["Si", 0.8333, 0.0, 0.1578], ["Si", 0.6667, 0.1667, 0.1578], ["Si", 0.8333, 0.5, 0.1578], ["Si", 0.0, 0.8333, 0.1578], ["Si", 0.0, 0.3333, 0.1578], ["C", 1.0, 0.5, 0.1708], ["C", 0.1667, 0.8333, 0.1708], ["C", 0.0, 0.0, 0.1708], ["C", 0.1667, 0.3333, 0.1708], ["C", 0.3333, 0.6667, 0.1708], ["C", 0.3333, 0.1667, 0.1708], ["C", 0.5, 0.5, 0.1708], ["C", 0.6667, 0.8333, 0.1708], ["C", 0.5, 1.0, 0.1708], ["C", 0.6667, 0.3333, 0.1708], ["C", 0.8333, 0.6667, 0.1708], ["C", 0.8333, 0.1667, 0.1708], ["Si", 1.0, 0.5, 0.2104], ["Si", 0.1667, 0.8333, 0.2104], ["Si", 0.0, 0.0, 0.2104], ["Si", 0.1667, 0.3333, 0.2104], ["Si", 0.3333, 0.6667, 0.2104], ["Si", 0.3333, 0.1667, 0.2104], ["Si", 0.5, 0.5, 0.2104], ["Si", 0.6667, 0.8333, 0.2104], ["Si", 0.5, 1.0, 0.2104], ["Si", 0.6667, 0.3333, 0.2104], ["Si", 0.8333, 0.6667, 0.2104], ["Si", 0.8333, 0.1667, 0.2104], ["C", 0.1667, 0.6667, 0.2235], ["C", 0.3333, 0.0, 0.2235], ["C", 0.1667, 0.1667, 0.2235], ["C", 0.3333, 0.5, 0.2235], ["C", 0.5, 0.8333, 0.2235], ["C", 0.5, 0.3333, 0.2235], ["C", 0.6667, 0.6667, 0.2235], ["C", 0.8333, 0.0, 0.2235], ["C", 0.6667, 0.1667, 0.2235], ["C", 0.8333, 0.5, 0.2235], ["C", 0.0, 0.8333, 0.2235], ["C", 0.0, 0.3333, 0.2235], ["H", 0.1667, 0.6667, 0.2459], ["H", 0.3333, 0.0, 0.2459], ["H", 0.1667, 0.1667, 0.2459], ["H", 0.3333, 0.5, 0.2459], ["H", 0.5, 0.8333, 0.2459], ["H", 0.5, 0.3333, 0.2459], ["H", 0.6667, 0.6667, 0.2459], ["H", 0.8333, 0.0, 0.2459], ["H", 0.6667, 0.1667, 0.2459], ["H", 0.8333, 0.5, 0.2459], ["H", 0.0, 0.8333, 0.2459], ["H", 0.0, 0.3333, 0.2459], ["O", 0.3702, 0.2764, 0.701], ["O", 0.1633, 0.3456, 0.6069], ["O", 0.694, 0.3823, 0.9656], ["O", 0.469, 0.1204, 0.8184], ["O", 0.5288, 0.8604, 0.9277], ["O", 0.119, 0.1712, 0.6938], ["B", 0.6842, 0.3028, 0.6301], ["O", 0.8734, 0.0174, 0.9251], ["O", 0.0245, 0.5144, 0.9667], ["O", 0.8474, 0.6515, 0.9665], ["B", 0.9862, 0.2696, 0.8274], ["O", 0.648, 0.4626, 0.8842], ["Ta", 0.7355, 0.9514, 0.8438], ["O", 0.4619, 0.1164, 0.772], ["O", 0.8158, 0.4114, 0.6911], ["B", 0.7491, 0.5392, 0.7472], ["B", 0.6963, 0.8888, 0.6342], ["O", 0.8656, 0.1836, 0.6044], ["B", 0.0434, 0.4631, 0.8826], ["Ta", 0.2979, 0.3056, 0.8378], ["Ta", 0.7441, 0.6627, 0.8787], ["O", 0.5003, 0.6228, 0.6545], ["O", 0.5928, 0.6917, 0.8637], ["O", 0.464, 0.4794, 0.6064], ["O", 0.3594, 0.5282, 0.8294], ["O", 0.0246, 0.505, 0.6048], ["O", 0.2635, 0.1135, 0.8402], ["O", 0.7652, 0.8649, 0.8165], ["O", 0.4331, 0.3515, 0.8056], ["B", 0.2583, 0.2575, 0.6846], ["O", 0.6714, 0.2513, 0.8841], ["O", 0.1606, 0.8513, 0.9675], ["O", 0.3388, 0.1527, 0.6077], ["O", 0.6578, 0.6779, 0.9165], ["O", 0.7135, 0.1514, 0.6873], ["O", 0.3753, 0.7693, 0.869], ["Ta", 0.1643, 0.5087, 0.9393], ["B", 0.0117, 0.68, 0.7469], ["B", 0.6001, 0.3216, 0.8762], ["O", 0.5656, 0.2181, 0.6448], ["O", 0.2956, 0.1177, 0.965], ["O", 0.0137, 0.6603, 0.6517], ["B", 0.4423, 0.2029, 0.6945], ["O", 0.4894, 0.9847, 0.9656], ["Ta", 0.5633, 0.3058, 0.7916], ["O", 0.3311, 0.6603, 0.9659], ["O", 0.3378, 0.3872, 0.8732], ["O", 0.6911, 0.5705, 0.6654], ["B", 0.7877, 0.5096, 0.9528], ["B", 0.9934, 0.1431, 0.6813], ["O", 0.0686, 0.6824, 0.8101], ["B", 0.3992, 0.032, 0.7954], ["O", 0.819, 0.3389, 0.6408], ["Ta", 0.1809, 0.6863, 0.6327], ["O", 0.8611, 0.1504, 0.8353], ["O", 0.2887, 0.8955, 0.7992], ["B", 0.5376, 0.9805, 0.9391], ["O", 0.6326, 0.4283, 0.7601], ["B", 0.4342, 0.9023, 0.8568], ["O", 0.5911, 0.1069, 0.9243], ["O", 0.6785, 0.3544, 0.6047], ["B", 0.7509, 0.0592, 0.6762], ["Ta", 0.9198, 0.5271, 0.8307], ["O", 0.577, 0.2533, 0.7052], ["B", 0.2082, 0.9868, 0.9525], ["Ta", 0.862, 0.6133, 0.6908], ["Ta", 0.3712, 0.5866, 0.865], ["O", 0.1344, 0.7601, 0.7623], ["B", 0.7022, 0.2711, 0.6936], ["O", 0.2899, 0.3303, 0.659], ["O", 0.6594, 0.8716, 0.6069], ["O", 0.9859, 0.3934, 0.8202], ["O", 0.4884, 0.2607, 0.858], ["O", 0.8452, 0.1376, 0.9654], ["O", 0.1598, 0.8056, 0.6043], ["O", 0.5525, 0.9387, 0.8396], ["O", 0.1635, 0.3619, 0.9641], ["O", 0.6616, 0.8204, 0.9679], ["O", 0.1645, 0.4976, 0.8686], ["B", 0.3965, 0.112, 0.8465], ["O", 0.3724, 0.087, 0.677], ["O", 0.8585, 0.0425, 0.6897], ["O", 0.9965, 0.2207, 0.658], ["O", 0.0321, 0.4075, 0.9097], ["O", 0.329, 0.8448, 0.6495], ["O", 0.7388, 0.5886, 0.7214], ["O", 0.1718, 0.5084, 0.6483], ["O", 0.3824, 0.9931, 0.862], ["O", 0.9308, 0.807, 0.676], ["O", 0.8591, 0.6793, 0.6078], ["O", 0.9357, 0.7542, 0.8971], ["Ta", 0.375, 0.0473, 0.6376], ["O", 0.9421, 0.4858, 0.8691], ["B", 0.8939, 0.053, 0.9526], ["O", 0.8467, 0.5289, 0.9278], ["Ta", 0.9809, 0.3305, 0.6296], ["O", 0.9743, 0.0044, 0.967], ["O", 0.743, 0.7949, 0.6447], ["O", 0.8332, 0.6372, 0.846], ["O", 0.0149, 0.6773, 0.7184], ["O", 0.7479, 0.0835, 0.891], ["B", 0.1616, 0.7783, 0.7904], ["B", 0.6697, 0.1477, 0.9003], ["B", 0.8137, 0.0072, 0.8999], ["O", 0.1109, 0.2604, 0.8273], ["O", 0.1497, 0.6794, 0.9223], ["O", 0.7361, 0.3958, 0.8128], ["O", 0.5014, 0.5275, 0.9655], ["O", 0.9753, 0.9675, 0.6081], ["O", 0.3251, 0.6492, 0.607], ["B", 0.6446, 0.6572, 0.6558], ["O", 0.1461, 0.9533, 0.9274], ["O", 0.3431, 0.5662, 0.9178], ["Ta", 0.3393, 0.4831, 0.634], ["O", 0.8808, 0.5994, 0.7606], ["Ta", 0.9728, 0.8277, 0.6368], ["Ta", 0.5253, 0.6831, 0.9399], ["Ta", 0.0167, 0.734, 0.9295], ["O", 0.6887, 0.9866, 0.6514], ["O", 0.162, 0.9668, 0.6436], ["O", 0.478, 0.0038, 0.6073], ["O", 0.8224, 0.9214, 0.879]]}, "definitions": "The barrier for holes is the channel's valence edge less the insulator's, and that for electrons is the insulator's conduction edge less the channel's. By our own rule, the glass's valence edge passes over one filled level for every 20 anions, which in oxides usually puts it 0.2 to 0.7 eV under the highest, and with nitrogen can put it further. Its conduction edge passes over up to as many empty levels that are spread over fewer than ten atoms.", "notes_on_the_results": {"known_limit": "Against 12 measured cases on GaN and SiC, ten of this method's conduction edges were within about 0.8 eV, as often high as low. MgO's was about 3 eV too low, and that of an oxide of Al and Ti 1.5 eV too high. So a change in the barrier for electrons between insulators was no better than predicting none. "}, "run_times": ["r²SCAN and HSE06 on the channel's crystal (8 atoms): 8 s on 16 vCPUs (Intel Xeon).", "melt, quench and vibrations of the glass with PET-MAD, 6 runs (116 atoms): 1,143 to 2,749 s each on 4 vCPUs (AMD EPYC, Intel Xeon).", "r²SCAN relaxation of the glass in the DFT code, 6 runs (116 atoms): 215 to 746 s each on 16 vCPUs (AMD EPYC, Intel Xeon).", "levels of the glass in the DFT code, once with HSE06 and twice with dielectric-dependent PBE0, 6 runs (116 atoms): 225 to 488 s each on 16 vCPUs (AMD EPYC, Intel Xeon).", "melt and quench of the insulator on the channel with PET-MAD, 10 runs (290 atoms): 1,222 to 2,003 s each on 16 vCPUs (AMD EPYC).", "r²SCAN relaxation of the stack in the DFT code, 10 runs (386 atoms): 206 to 440 s each on 16 vCPUs (AMD EPYC, Intel Xeon)."]}